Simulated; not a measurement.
{"formula": "Ba2LaYSe4", "space_group": "P2/m", "property": "band gap", "method": {"name": "HSE06, without phonons or spin–orbit coupling", "program": "dft", "known_error": "In our tests HSE06 closed several narrow gaps, of up to 0.3 eV, and an optical one of 0.75 eV. A zero can also be false where the real crystal has a lower symmetry."}, "notes": ["The calculation keeps the crystal's symmetry, so it could miss a gap that needs orbitals or charges to order, or atoms to pair."], "values": {"band_gap_eV": 0.0}, "structure": {"cell": {"a": 7.53, "b": 4.338, "c": 7.773, "beta": 108.7}, "sites": [["Ba", "1a", 0, 0, 0], ["Ba", "1e", 0.5, 0.5, 0], ["La", "1f", 0, 0.5, 0.5], ["Y", "1g", 0.5, 0, 0.5], ["Se", "2m", 0.251, 0, 0.723], ["Se", "2n", 0.2701, 0.5, 0.2823]], "relaxed_in": "r²SCAN+rVV10", "starting_structure": "a calculated one from the Alexandria database"}, "ground_state": {"method": "r²SCAN+rVV10", "program": "dft", "energy_above_hull_meV_per_atom": 28, "band_gap_eV": 0.0, "magnetic_order": "none"}, "run_times": {"this_property": ["HSE06 single point with band energies (8 atoms, 54 k-points, bands at 13 k-points): 27 s on 16 vCPUs (AMD EPYC)."]}}